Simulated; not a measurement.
{"formula": "ScNi2Si", "space_group": "P6_3/mmc", "property": "optical response and colour of a metal", "method": {"name": "r²SCAN", "program": "dft", "known_error": "In our tests on 21 metals, its reflectance near 633 nm missed the measured one by 4 percentage points in the median, but by 19 to 28 in copper, TiN and AuAl₂, and in an earlier test by 38 in VN."}, "notes": ["The spectrum is that of independent particles, without local fields or spin–orbit coupling. The free electrons' damping isn't calculated, but taken as 0.1 eV. The transitions between bands are smeared by 0.1 eV, and their lifetimes, which would smooth peaks and dips, are left out.", "A reflectance is a flat surface's at normal incidence, and the colour is that of its mirror reflection in daylight. They and ε are means over polarisations. The film is free-standing and has that mean ε, and the sunlight is AM1.5G. The sphere is far smaller than the wavelength, and a value for a range is a mean over photon energy. The dip is the lowest clear local minimum from 390 to 750 nm, and its place is only rough.", "The lowest plasmon is taken as the first energy at which ε₁ rises through zero with an ε₂ under 2, or under 5 if that zero is sharp. The strongest peak of energy loss can lie far higher. Over 8 eV ε₁ often grazes zero, so the plasmon can be many eV wide, and another zero could have counted. Its energy hasn't been tested against measurement."], "values": {"unscreened_plasma_energy_of_free_electrons_eV": 4.76, "least_unscreened_plasma_energy_over_polarisations_eV": 2.97, "polarisation_of_plasmon_and_onset": "across c", "lowest_plasmon_eV": 16.1, "interband_onset_eV": null, "reflectance_percent": {"450 nm": 44, "550 nm": 40, "633 nm": 41, "650 nm": 41}, "permittivity_at_633_nm": {"ε1": 1.4, "ε2": 11}, "dip_in_reflectance": {"wavelength_nm": 400, "reflectance_percent": 37}, "interband_ε2": {"0.5 eV": 22, "0.75 eV": 36, "1 eV": 39, "1.25 eV": 20, "1.5 eV": 14, "2 eV": 11, "3 eV": 10, "5 eV": 8.9}, "colour_CIELAB": {"L*": 70, "a*": 1, "b*": -3, "C*": 3}, "sunlight_absorbed_by_an_opaque_piece_percent": 44, "daylight_through_a_10_nm_film_percent": 36, "width_of_hyperbolic_range_eV": 0.1, "absorption_of_a_small_sphere_in_water_um2_per_um3": {"400 to 700 nm": 18, "700 to 1350 nm": 7.1}, "mean_interband_ε2_from_800_to_2500_nm": 27}, "structure": {"cell": {"a": 3.908, "c": 8.228}, "sites": [["Sc", "2c", "1/3", "2/3", 0.25], ["Ni", "4f", "1/3", "2/3", 0.5757], ["Si", "2a", 0, 0, 0]], "relaxed_in": "r²SCAN", "starting_structure": "a calculated one from the Alexandria database"}, "ground_state": {"method": "r²SCAN", "program": "dft", "energy_above_hull_meV_per_atom": 40, "magnetic_order": "none"}, "notes_on_the_results": {"notes": ["The free electrons' plasma energy is 4.76 eV (5.4 across c and 3.0 along c). The plasmon is given for light polarised across c, where the crystal conducts best. That polarisation's ε₁ first rises through zero at 1.89 eV, but with an ε₂ of 8.6 that is too damped to count as a plasmon. The lowest zero that is sharp, or has little loss, is the plasmon at 16.10 eV.", "Up to 8 eV, the mean ε₂ of the transitions between bands has local peaks of 45 at 0.9 eV, 14 at 2.6 eV and 7.3 at 7.0 eV. For light polarised across c, the ε₂ of the transitions between bands is already over 1 at 0.3 eV, the lowest energy that is looked at, so no onset is given. A clear window, in which it stays under 1 just above the plasmon, is looked for only where the plasmon lies under 5 eV.", "At 633 nm, depending on the polarisation, it reflects 40% across c and 44% along c, a contrast of 4 points.", "Between 0.5 and 5 eV, a small sphere of it in water absorbs with its most prominent peak at 1.80 eV, where its cross-section for each volume is 21 μm² per μm³ and ε is −3.3 + 7.8i for the polarisation that absorbs most. By 5 eV that cross-section has risen further, to 53. The sphere's plasmon needs ε₁ near −3.5 and a small ε₂.", "From 0.55 eV to 0.65 eV the crystal is hyperbolic: ε₁ is negative for one polarisation and positive for another, and in both larger in size than ε₂. The loss matters least at 0.57 eV, where ε is −65 + 46i across c and 16 + 10i along c. Its lower end is set by the positive ε₁, and just beyond it ε is 9.8 + 10i along c. Its upper end is set by the negative ε₁, and just beyond it ε is −42 + 43i across c."]}, "run_times": {"this_property": ["r²SCAN single point with independent-particle optics (8 atoms, 726 k-points, 117 bands, k·p interpolation between the k-points): 87 s on 4 vCPUs (AMD EPYC)."]}}